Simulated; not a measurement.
{"formula": "Ag2PbO2", "space_group": "C2/c", "property": "Bader charges", "method": {"name": "r²SCAN, with Bader's analysis of the density", "program": "our DFT code", "known_error": "In our tests on over 100 crystals, our DFT code's and VASP's mean charges of an element differed by 0.01 e in the median, and by about 0.3 e at most, in perchlorates, where our DFT code's match a calculation with all the electrons."}, "notes": ["A Bader charge is not an oxidation state: in a salt it's usually smaller, and in an alloy it also counts how the atoms share the space.", "Our own script averages the atoms' charges, and gives any maximum of the density on a bond between two like atoms of a non-metal or metalloid to those atoms.", "The values leave out spin–orbit coupling.", "The remaining notes are on the crystal's structure and ground state.", "r²SCAN puts Cu's and Ag's filled d levels too high, so such a compound's gap is typically 0.8 to 1.5 eV too narrow, and can close."], "caution": "The crystal's structure or ground state is in some doubt; see the notes after the results.", "structure": {"cell": {"a": 9.174, "b": 8.901, "c": 6.084, "beta": 134.66}, "sites": [["Ag", "4a", 0, 0, 0], ["Ag", "4c", 0.25, 0.25, 0], ["Pb", "4e", 0, 0.3811, 0.25], ["O", "8f", 0.1915, 0.4451, 0.1209]], "relaxed_in": "r²SCAN", "starting_structure": "a measured one from the Crystallography Open Database"}, "values": {"mean_charges_e": {"Ag": 0.48, "Pb": 1.28, "O": -1.11}, "mean_basin_volumes_Å3": {"Ag": 20.1, "Pb": 23.6, "O": 12.3}}, "ground_state": {"method": "r²SCAN", "program": "our DFT code", "energy_above_hull_meV_per_atom": 0, "magnetic_order": "none"}, "notes_on_the_results": {"notes": ["The remaining notes are on the crystal's structure and ground state.", "Its cell's a ends 6% longer than in the measured structure from which it began, which is beyond the usual error."]}, "run_times": {"this_property": ["Our DFT code, r²SCAN single point with Bader charges (10 atoms, 6×6×6 k-mesh): 19 s on 4 vCPUs (AMD EPYC)."]}}